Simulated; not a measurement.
{"film": "amorphous In–Ga–Zn oxide (In:Ga:Zn = 2:1:3)", "defect": "one added H", "method": "Plane-wave PAW DFT in VASP 6.6.1, with the potentials In_d, Ga_d_GW, Zn, O and H, at 450 eV, in a periodic amorphous cell of about 72 metal atoms, made self-consistent at the one k-point (¼, ¼, ¼). Each run begins with a rough one in PBEsol, which in a charged cell gives a BRMIX warning, as it starts from neutral atoms. Every run is a single point at a structure that r²SCAN relaxed in our DFT code, in a cell that a learned potential had quenched. A defect's structure is a minimum from a search about one site. It needn't be the lowest there, nor its charge the stable one. The cell has one defect for about 100 O, and a uniform background cancels any charge. Its O are matched to the perfect film's by the least movement, which also names any vacant site, and a distance from the defect is from the nearest of that site and its H. r²SCAN and LAK are meta-GGAs, and HSE06 is a screened hybrid. A shift is a core electron's binding energy, as XPS sees it, less its element's mean in the perfect cell. An initial-state shift has no hole, and is that of the depth of r²SCAN's 1s level, for the metals too. A shift with the hole comes from the cost in total energy of taking an electron from one atom's O 1s, In 3d, Ga 2p or Zn 2p shell and out of the cell, while the valence electrons relax, without spin, and the atoms and the other core electrons are held. That cost less the 1s level's depth is set against its mean over eight O, or two atoms of that metal, drawn at random from the perfect cell, and the difference is added to the initial-state shift. A defect's cell is aligned with the perfect one on the levels of the half of the atoms that lie furthest from the defect. The atoms described are any hydroxyl's O, the nearest metal to any H on metal and, where electrons are trapped, the nearby metal or pair of metals whose spheres gain most s electrons in r²SCAN. Beside an H, those must also match the metals that hold the electrons in our DFT code. If that leaves no O or no metal, the most changed one is added, which is that within 4 Å whose 1s level the defect moves most, up or down. In, Ga and Zn count as bonded to O within 2.65, 2.35 and 2.5 Å, and to H within 2.45, 2.2 and 2.25, and H to O within 1.3.", "film's_making": "The film is modelled by 7 cubic, periodic and stoichiometric cells of 162 atoms, with no surface and no hydrogen of their own. A learned potential cooled each from a melt, at 10 K/ps from 1,900 to 700 K, at no pressure. 3 more of this film's cells were dropped for beginning to crystallise. r²SCAN relaxed the cells to zero pressure, though a cube keeps a shear stress of about 1 GPa, and aged them: it put a vacancy (neutral, and +2) or a proton at each O, or a hydride beside each metal atom, relaxed, undid that and relaxed again, and kept any form that was over 0.04 eV lower with no O–O or metal–metal bond. A wider search can still find lower ones. A sputtered or ALD film isn't made so, and its structure may differ.", "known_errors": "An initial-state shift can have the wrong sign beside a defect: in our first 450 or so defects, r²SCAN's hole added 0.4 to 1.0 eV at a hydroxyl, and took 0.3 to 1.0 eV from a metal with trapped electrons, 0.2 ± 0.1 from a hydride's metal and 0.1 ± 0.2 from an O beside a vacancy. Beside a charged defect that was alone, with no free carriers, the shifts would be roughly 0.2 eV higher for each positive charge and lower for each negative one, which can be 100% of them, and that isn't added. The few drawn atoms leave the zero of the shifts with a hole unsure by about 0.04 eV, or 8% of a shift of 0.5 eV. In five defects' cells, a cutoff of 600 eV or four k-points moved r²SCAN's shifts by at most 0.01 eV, or 2% of their mean size. Between gases, such shifts were within about 5% of those of PySCF with all electrons, though each metal had only two or three gases. No larger cell was tried, and no second code has repeated a film.", "lab_check": "Against hydroxyls' measured O 1s shifts in eight crystalline hydroxides and oxyhydroxides, r²SCAN's were 14% (0.16 eV) off on average, mostly too small, which passes our bar of 25%. LAK's and HSE06's were 12% off. In amorphous InGaZnO₄, ZnGa₂O₄ and ZnAl₂O₄, seven separations of O 1s from a metal's line, less the same in that metal's own oxide, were 92% (0.23 eV) off in r²SCAN, which misses that bar, though the sources themselves scatter by 0.1 to 0.3 eV. The shifts of metal–metal bonds in GaSe and InSe had the right sign and were 33% too small, but are too few for a test. No shift at a vacancy or a hydride was checked.", "series": "XPS shifts: added H atoms in amorphous In–Ga–Zn oxide (In:Ga:Zn = 2:1:3)", "cell": {"name": "cell 6, site 136", "atoms_with_no_defect": "In24 Ga12 Zn36 O90", "side_Å": 12.56, "film's_density_g/cm³": 6.06}, "charge": "−1", "hydrogen_is": "a hydroxyl", "atoms_within_4_Å_of_the_defect_or_described_below,_by_their_numbers_in_this_cell,_xyz_in_Å": "H 162: 0.00 0.00 0.00; O 90: -0.37 -0.46 -0.77; Zn 45: -1.84 0.74 -1.16; O 144: 1.82 -0.30 1.48; Zn 48: 1.20 -1.02 -1.82; O 156: -0.87 2.34 -0.61; Ga 30: 1.06 -2.05 1.39; O 122: -2.61 0.22 0.72; O 136: 2.07 0.84 -1.65; O 96: 0.90 -2.63 -0.33; Zn 64: 0.80 2.34 -1.53; Ga 33: 1.45 1.33 2.26; O 99: -0.32 1.72 2.54; O 155: 2.18 2.34 0.85; O 77: -0.51 -2.51 2.15; Zn 51: -0.61 3.10 1.15; In 9: -2.29 -1.43 2.02; In 1: -1.11 -3.20 -1.12; In 14: 3.48 0.85 -0.09; O 126: -2.82 -2.48 -0.08; O 74: -1.72 0.44 -3.31; Zn 49: -2.90 1.79 1.74; In 2: -1.26 -1.65 -3.68", "about_this_form": ["In r²SCAN this form's highest filled level lies over the conduction edge or within 0.3 eV of it, so in a larger cell the band may take its electrons.", "Its H is bonded as at charge +1, and metals nearby trap the two further electrons. Except in Ga-rich films with no In, such forms nearly always lie over their site's form at +1 in HSE06, even with the Fermi level at the conduction edge."], "atoms": [{"line": "O 1s of atom 90", "is": "a hydroxyl's O", "neighbours_(and_how_many_O_each_metal_has)": "Zn at 1.94 Å (5 O), Zn at 1.97 Å (5 O); H at 0.966 Å", "from_the_defect_Å": 0.97, "in_the_perfect_film": "Zn at 1.98 Å (4 O), Zn at 2.06 Å (5 O), In at 2.12 Å (6 O), In at 2.13 Å (5 O)", "moved_from_there_Å": 1.54, "initial-state_shift_in_r²SCAN_eV": -0.18, "of_which_the_change_from_the_perfect_film_eV": -0.34, "shift_with_the_hole_eV": {"r²SCAN": 0.63, "LAK": 0.73, "HSE06": 0.56}}, {"line": "In 3d of atom 2", "is": "a metal with a share of the trapped electrons", "neighbours": "O at 2.17, 2.24, 2.27, 2.28 and 2.42 Å; nearest metal Zn at 2.87 Å", "from_the_defect_Å": 4.22, "in_the_perfect_film": "O at 2.12, 2.13, 2.14, 2.16, 2.16 and 2.38 Å; nearest metal Zn at 3.00 Å", "moved_from_there_Å": 0.34, "s_electrons_gained_in_r²SCAN": 0.11, "initial-state_shift_in_r²SCAN_eV": -0.04, "of_which_the_change_from_the_perfect_film_eV": 0.31, "shift_with_the_hole_eV": {"r²SCAN": -0.66, "LAK": -0.71, "HSE06": -0.78}}, {"line": "In 3d of atom 1", "is": "a metal with a share of the trapped electrons", "neighbours": "O at 2.13, 2.19, 2.23 and 2.29 Å; nearest metal In at 3.00 Å", "from_the_defect_Å": 3.57, "in_the_perfect_film": "O at 2.09, 2.09, 2.13, 2.20 and 2.22 Å; nearest metal Zn at 3.21 Å", "moved_from_there_Å": 0.26, "s_electrons_gained_in_r²SCAN": 0.09, "initial-state_shift_in_r²SCAN_eV": 0.04, "of_which_the_change_from_the_perfect_film_eV": -0.08, "shift_with_the_hole_eV": {"r²SCAN": -0.59, "LAK": -0.63, "HSE06": -0.69}}], "other_atoms_within_4_Å": {"columns": "the atom (and its neighbours), its distance from the defect in Å, its initial-state shift in r²SCAN, and the change in that from the perfect film, in eV", "rows": ["Zn 45 (5 O, was 4 O) 2.30 -0.35 -0.82", "O 144 (In2Ga2) 2.36 0.64 -0.02", "Zn 48 (5 O) 2.41 -0.34 -0.11", "O 156 (Zn4) 2.57 -0.61 -0.46", "Ga 30 (4 O) 2.69 -0.25 -0.11", "O 122 (InZn3) 2.72 -0.50 -0.40", "O 136 (InZn3) 2.78 -0.20 -0.25", "O 96 (InGaZn2) 2.80 -0.29 -0.41", "Zn 64 (4 O) 2.91 -0.51 -0.09", "Ga 33 (4 O) 3.00 0.18 0.06", "O 99 (Ga2Zn) 3.08 0.40 0.06", "O 155 (InGa2) 3.31 0.25 -0.03", "O 77 (InGa2) 3.34 -0.08 -0.14", "Zn 51 (4 O) 3.36 0.07 -0.07", "In 9 (6 O) 3.37 -0.28 -0.05", "In 14 (6 O) 3.59 0.01 -0.07", "O 126 (In3Zn) 3.76 -0.34 -0.03", "O 74 (In3Zn) 3.76 -0.36 0.13", "Zn 49 (4 O) 3.83 0.29 -0.15"]}, "initial-state_shifts_in_r²SCAN_of_the_cell's_89_O_other_than_a_hydroxyl's": {"mean_change_from_the_perfect_film_of_the_10_within_4_Å_eV": -0.15, "greatest_eV": {"here": 0.82, "at_the_same_sites_in_the_perfect_film": 0.96}, "number_over_+0.8_eV": {"here": 1, "at_the_same_sites_in_the_perfect_film": 1}}, "rough_addition_to_the_shifts_beside_the_defect_if_it_were_alone,_with_no_background_or_free_carriers,_as_a_point_charge_in_the_film's_calculated_static_permittivity_eV": -0.19, "mean_seconds_for_one_hole_on_16_vCPUs,_with_the_last_two_starting_from_r²SCAN's_orbitals": {"the start in PBEsol": 291, "r²SCAN": 499, "LAK": 603, "HSE06": 2871}, "run_times": ["r²SCAN ground state, with core levels and field gradients, in VASP, 2 runs (162 to 163 atoms): 558 to 612 s each on 16 vCPUs (Intel Xeon).", "single points with a core hole in r²SCAN, then LAK, then HSE06, in VASP, 3 runs (163 atoms): 3,259 to 5,595 s each on 16 vCPUs (AMD EPYC, Intel Xeon).", "LAK ground state, with core levels and field gradients, in VASP (163 atoms): 650 s on 16 vCPUs (Intel Xeon).", "HSE06 ground state, with core levels and field gradients, in VASP (163 atoms): 2,955 s on 16 vCPUs (Intel Xeon)."]}